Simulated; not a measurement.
{"formula": "CsK4CuAs2", "space_group": "P6_3/mmc", "property": "relaxed structure and formation energy", "method": {"name": "r²SCAN+rVV10", "program": "dft"}, "notes": ["A learned potential took the relaxation's first steps, and DFT finished it. No distortion of lower symmetry was looked for, except any that an order of spins or orbitals brings, so the crystal may be unstable against one.", "The hull is built from a list of measured and predicted phases of these elements, in the same method. Most of those were relaxed by a learned potential and then loosely by DFT, which in a few left the potential's cell as it was.", "In our tests the cohesive energies of 22 transition metals missed by 0.4 eV per atom on average, and a compound carries its elements' errors in proportion.", "A label such as K1 counts that element's sites, in the structure's order.", "The formation energy is relative to bcc Cs, bcc K, fcc Cu and grey As.", "Our list of phases has no other structure of this formula, so none was compared."], "caution": "Some of these results are doubtful; see the notes after them.", "values": {"formation_energy_eV_per_atom": -0.463, "energy_above_hull_meV_per_atom": 5, "cohesive_energy_eV_per_atom": 2.3, "band_gap_eV": 0.69, "gap_is_direct": false, "least_direct_gap_eV": 0.74, "density_g_per_cm3": 3.08, "volume_Å3_per_atom": 33.88, "magnetic_order": "none", "dimensions_of_bonding": 3, "is_polar": false, "nearest_neighbours_Å": {"Cu–As": 2.32, "K–As": 3.26, "Cs–Cu": 3.34}, "neighbours": {"Cs": "3 Cu at 3.34 Å and 8 K (2 at 3.75 and 6 at 3.89 Å)", "K1": "3 As at 3.36 Å, 3 K at 3.78 Å, 3 Cu at 3.89 Å and 3 Cs at 3.89 Å", "K2": "4 As (1 at 3.26 and 3 at 3.64 Å) and 1 Cs at 3.75 Å [KAs₄ tetrahedron, uneven bonds, angles 105 to 113°]", "Cu": "2 As at 2.32 Å (180° apart) and 3 Cs at 3.34 Å", "As": "1 Cu at 2.32 Å and 7 K (1 at 3.26, 3 at 3.36 and 3 at 3.64 Å) [distorted AsCuK₇ cube]"}, "lowest_mixture_of_other_formulas": [{"formula": "K5CuAs2", "space_group": "R-3m", "share_of_atoms": 0.667, "formation_energy_eV_per_atom": -0.461, "structure_is_by_analogy": true}, {"formula": "Cs3K2CuAs2", "space_group": "R-3m", "share_of_atoms": 0.333, "formation_energy_eV_per_atom": -0.48, "structure_is_by_analogy": true}], "energy_above_that_mixture_meV_per_atom": 5}, "structure": {"cell": {"a": 5.792, "c": 18.66}, "sites": [["Cs", "2c", "1/3", "2/3", 0.25], ["K", "4e", 0, 0, 0.1431], ["K", "4f", "1/3", "2/3", 0.0489], ["Cu", "2d", "1/3", "2/3", 0.75], ["As", "4f", "1/3", "2/3", 0.6257]], "relaxed_in": "r²SCAN+rVV10", "before_relaxation": {"source": "a calculated one, made by putting other elements into a structure from the Materials Project or the Crystallography Open Database and relaxing it with the learned potential PET-OMat", "space_group": "P6_3/mmc", "cell": {"a": 5.903, "c": 18.975}, "sites": [["Cs", "2c", "1/3", "2/3", 0.25], ["K", "4e", 0, 0, 0.1402], ["K", "4f", "1/3", "2/3", 0.0476], ["Cu", "2d", "1/3", "2/3", 0.75], ["As", "4f", "1/3", "2/3", 0.6259]]}}, "notes_on_the_results": {"notes": ["With a gap as narrow as this crystal's, r²SCAN+rVV10 can put the wrong valley lowest, as it does in Ge.", "No moments survive from a start with parallel spins.", "The band gap is indirect, from M to Γ. The least direct gap lies at Γ.", "At its size, the gap in r²SCAN+rVV10 is typically 20 to 40% too narrow, by our tests, and can be under half the real one."], "on_the_method": {"known_error": "On compounds with a large volume per atom in our tests, it missed measured formation enthalpies by 0.06 eV per atom and volumes by 1.7% on average. Its competing phases and elements may have used any of our builds. Put on one zero, their energies agreed within 0.13 meV per atom in nine of ten, but about one magnetic run in fifty ended in another state."}}, "run_times": {"relaxation_and_ground_state": ["The learned potential PET-MAD, first guess at the structure, which DFT may not use (16 atoms): 14 s on 4 vCPUs (Intel Xeon).", "r²SCAN+rVV10 single point, 3 runs (16 atoms): from 13 s (98 k-points) to 25 s (32 k-points, spin-polarised) on 4 vCPUs, summing to 53 s.", "r²SCAN+rVV10 relaxation (16 atoms, 50 k-points, 5 steps): 38 s on 4 vCPUs (Intel Xeon 6975P-C).", "r²SCAN+rVV10 single point with band energies, 2 runs (16 atoms, 54 k-points): 14 s (bands at 13 k-points) and 33 s (bands at 45 k-points) on 4 vCPUs.", "Together these used 10 vCPU-minutes."]}}